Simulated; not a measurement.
{"formula": "RbFeH4", "space_group": "C2/m", "property": "band gap", "method": {"name": "HSE06, without phonons or spin–orbit coupling", "program": "dft", "known_error": "In our tests on 44 magnetic insulators of 3d metals, HSE06 missed the measured gap, mostly an edge of absorption, by 0.7 eV on average, and was usually too wide."}, "notes": ["Whether the gap is direct is judged in the zone of the magnetic cell, which is twice as large as the crystal's primitive cell and folds its bands.", "HSE06 can open a false gap in a magnetic chalcogenide, pnictide or intermetallic compound of V, Cr, Fe, Co or Ni that is really a metal, or make a real gap far too wide: in one of our tests three times the measured one.", "The remaining notes are on the crystal's structure and ground state.", "r²SCAN can choose the wrong magnetic order, or give one to a crystal that really has none.", "r²SCAN puts the magnetic metals Cr, Fe and Co too low in energy beside many of their compounds, so this crystal's energy above the hull may be too high."], "caution": "The crystal's structure or ground state is in some doubt; see the notes after the results.", "values": {"band_gap_eV": 0.92, "gap_type": "indirect, but nearly direct", "least_direct_gap_eV": 0.93}, "structure": {"cell": {"a": 11.172, "b": 6.056, "c": 4.543, "beta": 102.14}, "sites": [["Rb", "4i", 0.1783, 0, 0.1789], ["Fe", "4i", 0.4746, 0, 0.7275], ["H", "4g", 0, 0.3161, 0], ["H", "4i", 0.3419, 0, 0.7691], ["H", "8j", 0.0765, 0.3417, 0.5699]], "relaxed_in": "r²SCAN", "starting_structure": "a calculated one from the Alexandria database"}, "ground_state": {"method": "r²SCAN", "program": "dft", "energy_above_hull_meV_per_atom": 72, "band_gap_eV": 0.41, "magnetic_order": "antiferromagnetic"}, "notes_on_the_results": {"notes": ["The remaining notes are on the crystal's structure and ground state.", "Another structure of this formula, one from Alexandria in space group P-1, lies 23 meV per atom below the crystal."]}, "run_times": {"this_property": ["HSE06 single point with band energies (24 atoms, 30 k-points, bands at 8 k-points, spin-polarised): 1.9 min on 16 vCPUs (Intel Xeon).", "PBEsol+U single point, 2 runs (24 atoms, 12 k-points, spin-polarised): 6 s each on 4 vCPUs (Intel Xeon).", "PBEsol+U search for the lowest filling of the orbitals (24 atoms, 12 k-points, spin-polarised, light settings): 93 s on 4 vCPUs (Intel Xeon).", "HSE06 single point (24 atoms, 30 k-points, spin-polarised): 41 s on 16 vCPUs (Intel Xeon).", "Together these used 48 vCPU-minutes."]}}